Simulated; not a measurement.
{"step": "RhCp(CO)2* → Rh(cyclo[CCHCHCHCH])(CO)2* + H*", "covered_by": "H*, 20 in the cell, or 11.2 a nm²", "abbreviations": {"Cp": "cyclopentadienyl, C5H5"}, "face": "Rh(211)", "about": "Part of a network of reactions for the thermal atomic layer deposition of Rh on itself. The slab was cut from the crystal at rev-vdW-DF2's lattice (a = 3.811 Å), and is 8.4 Å thick, with its lowest 50% of atoms held. It has (111) terraces three atoms wide, between (100) steps. In rev-vdW-DF2's tests of this slab with Cl, CO and an adatom, a finer k-mesh than the energies' moved an energy of adsorption by up to 0.02 eV (1.3%), a wider cell (where the site was the same) by 0.006 eV (0.4%), and more held layers by 0.03 eV (1.7%), where the percentages are of those energies' mean size. The clean slab has no moment in rev-vdW-DF2, but r²SCAN+rVV10 has a magnetic state that is 2 meV an atom lower, which isn't used.", "method": "Plane-wave PAW DFT in our DFT code. rev-vdW-DF2 made the structures and vibrations, from starts that learned potentials proposed, and r²SCAN+rVV10, optB88-vdW and RPBE are single points on those structures. optB88-vdW is close kin to rev-vdW-DF2, so their agreement shows little. RPBE has no dispersion, so it binds large fragments too weakly, to the slab and to each other. A star marks what is adsorbed. Energies are electronic, with no zero-point energy unless they say so. PET-MAD ran with D3 dispersion. The slab is Rh120, with its lowest 60 atoms held, in a cell of 1.78 nm² by 25 Å, with a dipole correction. Its k-mesh is 2×2 shifted for structures and 2×2 shifted for energies, which are extrapolated from a Gaussian smearing of 0.2 eV. Each energy had a search for lower electronic states. rev-vdW-DF2's also tested for a magnet, and the other methods have spin only where it found one. In a bond or a structure the slab's atoms are marked (s) and the layer's (l), and z is from the slab's highest atom under the layer alone. Atoms count as bonded within 1.22 times the sum of their covalent radii plus 0.1 Å, and hollows of different stacking aren't told apart. Wavenumbers are with the slab held still, so by the reduced mass the stretch of a bond to one of its atoms is too low, by up to about half where that atom is much the lighter. The layer is held still too, so the stretch of a heavy atom's bond to one of its light atoms can be several times too low. The layer's copies are spectators, and whatever the equation names is added to them. Every structure has that same count, which stay whole on the slab but are arranged anew, and its energy is taken against the layer alone, as its own search arranged it, which needn't be the lowest way. What is added can squeeze the spectators into the rest of a small cell, which can cost more than on a wide face at this coverage. Only a metal atom that is added, bare or in a complex, may bond to spectators, and not if one of its ligands is their like. Any other bond to one counts as another species, and so as another step. Whether such a layer would form, or last at a process's temperature, isn't tested here. Each reactant and product is at its lowest found, in a cell of its own with the whole layer. But RhCp(CO)2* was sought by landing the free molecule, so a lower form may lie behind a barrier. A path may pass through such a form, and the values still count from the given one.", "the_layer_alone_in_rev-vdW-DF2": {"copies_by_their_bonds": {"H to 2 Rh": 10, "H to 3 Rh": 10}}, "search": "The learned potential PET-MAD began 18 scans and 40 guesses with the bonds half made, tried tops in 80 further arrangements of the spectators, and refined the lowest. A further search put DFT's top on the clean face among the spectators. DFT tried only the lowest few paths, and a lower one may exist. Moves between sites, of the spectators too, are taken to be faster than the step.", "known_errors": ["Against 15 barriers of small molecules on Ru, Rh, Ir and NiAl, derived from measurements (three are those of functionals that match molecular beams, one of them RPBE), the mean absolute error was 0.41 eV (46% of the mean size) in rev-vdW-DF2, 0.50 (55%) in r²SCAN+rVV10, 0.35 (39%) in optB88-vdW and 0.16 (18%) in RPBE. On average rev-vdW-DF2 put the 7 from the gas 0.56 eV (77%) too low, the 5 splittings on the surface 0.29 eV (31%) too low and the 3 recombinations 0.28 eV (22%) too high. In rev-vdW-DF2, 29 differences between them of over 0.2 eV (0.87 on average) were 58% off, and 86% had the right sign. So rev-vdW-DF2 missed our pass mark (0.2 eV and 25%, with differences under 50% off and 85% right in sign). RPBE met it. Trends between faces are barely tested. No measured case had a halogen, a precursor or a large ligand, or was on Mo or a silicide.", "In all 26 whole reactions that were checked against tabulated enthalpies (of metal halides, carbonyls and RuO₄), all four methods put the way from the gaseous precursor to the film too far uphill, by a mean 1.6 to 1.9 eV a molecule (47% to 57% of the mean size). Their spread doesn't show this error, and how it's shared among the steps is unknown.", "That check is of clean faces. Among spectators only two values were checked, water's binding among O on Ru and CO's barrier to burning among O on Rh (with 0.44 of a layer, against the measured 0.5), and the mean absolute error was 0.18 eV (20% of the mean size) in rev-vdW-DF2, 0.33 (37%) in r²SCAN+rVV10, 0.18 (21%) in optB88-vdW and 0.27 (30%) in RPBE. These are too few for a pass.", "A lower arrangement may exist. A fragment that is no step's reactant has seldom had such a start.", "Of 161 random states and tops on covered faces, a search twice as long from another seed found one lower by over 0.1 eV for 29 (18%), by 1.12 eV at most, and only a higher one for 25. It found one for 1 of the 2 that had none.", "In 14 random cases with no spin in the narrower cells, VASP's r²SCAN+rVV10 gave the saddles' heights over their two ends within 0.008 eV of this program's on average (1.0% of their mean size), and 0.04 eV at worst."], "outcome": "The top is a saddle that was converged on DFT's forces, with a negative curvature along its mode. DFT relaxations from its two sides gave the structures before and after it. Those could stop at 0.05 eV/Å, so either may be a shelf and no true minimum. It's the highest point of a path of several stages, not all of which DFT followed. The saddle's mode hardly changes the reacting C–H distance, so it's mainly another motion, such as a turn, a slide or an approach to the slab.", "top_above_the_reactants_eV": {"covered": {"rev-vdW-DF2": 0.74, "r²SCAN+rVV10": 0.82, "optB88-vdW": 0.74, "RPBE": 0.78, "range": "0.08 eV, 10% of their mean size (0.08 eV without RPBE)"}, "clean": {"rev-vdW-DF2": 0.51, "r²SCAN+rVV10": 0.52, "optB88-vdW": 0.56, "RPBE": 0.59}}, "top_above_the_free_molecule_eV": {"covered": {"rev-vdW-DF2": -2.95, "r²SCAN+rVV10": -3.48, "optB88-vdW": -2.63, "RPBE": -0.42, "range": "3.06 eV, 129% of their mean size (0.85 eV without RPBE)", "signs": "agree"}, "clean": {"rev-vdW-DF2": -4.29, "r²SCAN+rVV10": -4.85, "optB88-vdW": -4.08, "RPBE": -1.98}}, "entrance": "PET-MAD pressed the molecule through the layer onto the slab and lifted it off in several ways, and DFT relaxed only the highest point of the lowest one or two, with the height of its centre held and springs that keep its bonds from stretching far, which can raise it. A point whose layer then moved by over 0.8 Å is passed over, so the easiest way in may be lower. It lay 3.4 Å from the slab, and at -0.54 eV against the free molecule in rev-vdW-DF2. So no clear barrier over the gas was seen, but the potential may hide one further in. The layer moved by up to 0.3 Å in that relaxation, so a point further in may lie higher.", "rates": {"about": "By transition-state theory, at kT/h over the highest in free energy of the top and the two sides, with no tunnelling, diffusion or count of equivalent paths. Where two fragments meet, a constant is per site, and is to be multiplied by both coverages. The adsorbate's atoms vibrate harmonically on a rigid slab, with imaginary modes and those under 50 cm⁻¹ raised to that, which understates the entropy of what is loosely bound. They leave out the layer's own vibrations and the entropy of its arrangements. The products apart have no energy here, so no rise to them is counted.", "°C": [200, 300, 400], "forward": {"rev-vdW-DF2_zero_point_change_to_the_top_eV": -0.1, "rev-vdW-DF2_prefactor_over_the_top_at_300_°C_per_s": "9.3e+12", "log10_rate_constant_per_s": {"rev-vdW-DF2": [6.1, 7.4, 8.3], "r²SCAN+rVV10": [5.2, 6.7, 7.7], "optB88-vdW": [6.1, 7.4, 8.3], "RPBE": [5.7, 7.0, 7.9], "range": [0.9, 0.7, 0.6], "range_without_RPBE": [0.9, 0.7, 0.6]}}, "from_the_gas": {"about": "Of an ideal gas that is trapped at every collision, and then either leaves or takes this step, on 15 sites a nm². It assumes a free way to where the path begins, which may be a ready hole in the layer, so the real chance may be orders of magnitude lower.", "collisions_per_site_and_s_at_10_Pa": [5400.0, 4900.0, 4500.0], "log10_chance_per_collision_if_the_way_in_is_free": {"rev-vdW-DF2": [0.0, 0.0, 0.0], "r²SCAN+rVV10": [0.0, 0.0, 0.0], "optB88-vdW": [0.0, 0.0, 0.0], "RPBE": [-0.7, -1.5, -2.1], "range": [0.7, 1.5, 2.1], "range_without_RPBE": [0.0, 0.0, 0.0]}}}, "in_rev-vdW-DF2": {"apart": {"RhCp(CO)2*": "Rh to 5 Rh; C to 1 Rh (×7)", "H*": "H to 2 Rh"}, "along_the_path": {"before": {"eV_against_the_top_on_the_structures_mesh": -0.34, "parting_C2–H3_Å": 2.04, "bonded": "Rh to 5 Rh; C to 1 Rh (×7)"}, "top": {"eV_against_the_top_on_the_structures_mesh": 0.0, "parting_C2–H3_Å": 2.17, "bonded": "Rh to 5 Rh; C to 1 Rh (×7)"}, "after": {"eV_against_the_top_on_the_structures_mesh": -0.26, "parting_C2–H3_Å": 2.6, "bonded": "Rh to 5 Rh; C to 1 Rh (×7); H to 1 Rh"}}, "at_the_top": {"bonds_to_the_slab_Å": {"Rh1–Rh(s)": [2.69, 2.7, 2.72, 2.9, 3.02], "C2–Rh(s)": [2.11], "C4–Rh(s)": [2.27], "C6–Rh(s)": [2.19], "C8–Rh(s)": [2.29], "C10–Rh(s)": [2.16], "C12–Rh(s)": [1.98], "C14–Rh(s)": [1.98]}, "own_bonds_Å": {"Rh1–C2": 2.09, "Rh1–H3": 1.56, "C2–C4": 1.48, "C4–C6": 1.44, "C6–C8": 1.46, "C2–C10": 1.49, "C8–C10": 1.43, "Rh1–C12": 2.04, "C12–O13": 1.18, "Rh1–C14": 2.12, "C14–O15": 1.17}, "bader_charge_e": -0.34, "bader_charges_e": {"Rh1": 0.32, "C2": -0.19, "C4": -0.09, "C6": -0.07, "C8": -0.08, "C10": -0.08, "C12": 0.86, "O13": -1.07, "C14": 0.84, "O15": -1.08}, "work_function_eV": {"the_layer_alone": 5.7, "with_it": 5.36}, "wavenumbers_cm-1": "246i 54 68 74 112 123 143 201 208 238 256 278 295 303 331 350 375 379 392 438 570 600 758 774 788 793 802 845 877 956 1006 1012 1053 1111 1232 1291 1331 1363 1825 1841 2057 3098 3105 3111 3124", "to_the_nearest_spectators_Å": ["H5–H(l) 2.44", "H11–H(l) 2.55", "C6–H(l) 2.60"], "structure_Å": "Rh1 0.00 0.00 1.00; C2 2.05 0.05 1.39; H3 0.32 1.33 1.75; C4 2.97 -1.04 1.74; H5 2.65 -2.07 1.90; C6 4.21 -0.50 2.23; H7 4.95 -1.04 2.82; C8 4.08 0.95 2.26; H9 4.75 1.60 2.83; C10 2.76 1.29 1.82; H11 2.25 2.20 2.12; C12 -1.69 0.76 1.86; O13 -2.06 1.11 2.92; C14 -0.49 -1.95 1.66; O15 -0.07 -2.52 2.60; Rh(s) 0.27 -1.71 -1.48; Rh(s) -0.29 0.94 -1.50; Rh(s) 2.11 0.03 -0.71; Rh(s) -2.47 0.53 0.05; Rh(s) -1.77 -2.14 0.16; Rh(s) 4.55 -0.89 0.10; Rh(s) 4.01 1.77 0.12; H(l) 3.36 -3.89 0.43; H(l) 1.71 4.06 0.45; H(l) 5.67 -2.05 0.75"}}, "doubts": ["Some of these results are doubtful; see the notes after them."], "notes_on_the_results": {"doubts": ["RhCp(CO)2* has a ring that lies on the surface, and holds its Rh by only one carbon, so it's well on the way to splitting.", "RhCp(CO)2* on the clean face is 0.55 eV higher in rev-vdW-DF2 in the lowest pose found with no bond past the usual limit.", "On PET-MAD 20 of 112 starts of RhCp(CO)2* on the clean face broke up, so it may split as it lands. Its state is only the lowest that stayed whole.", "The new bond has already formed in the minimum before this top. DFT didn't follow the way there, so the barrier may be too low."]}, "run_times": ["a search for a fragment's layers with the learned potential PET-MAD (162 atoms): 3,652 s on 16 vCPUs (AMD EPYC).", "anneals by molecular dynamics, and relaxations with a learned potential, and not DFT (140 atoms): 106 s on one shared H100.", "relaxations with a learned potential, and not DFT (140 atoms): 1 s on one shared H100.", "rev-vdW-DF2 relaxation of a slab in our DFT code, 4 runs (140 atoms): 114 to 231 s each on 16 vCPUs (AMD EPYC).", "rev-vdW-DF2 single point on a slab in our DFT code, with a search for lower electronic states, 4 runs (140 to 155 atoms): 67 to 1,032 s each on 16 vCPUs (AMD EPYC, Intel Xeon).", "a search for a fragment's poses with the learned potential PET-MAD (135 atoms): 2,460 s on 16 vCPUs (AMD EPYC).", "a search for a step's saddles with the learned potential PET-MAD, 3 runs (135 to 155 atoms): 692 to 3,467 s each on 16 vCPUs (AMD EPYC, Intel Xeon).", "a search for a fragment's poses among spectators with the learned potential PET-MAD (155 atoms): 1,997 s on 16 vCPUs (AMD EPYC).", "rev-vdW-DF2 search for a saddle and its ends in our DFT code, with the learned potential PET-MAD choosing the steps (155 atoms): 2,914 s on 16 vCPUs (AMD EPYC).", "r²SCAN+rVV10 single point on a slab in our DFT code, with a search for lower electronic states, 2 runs (140 to 155 atoms): 243 to 545 s each on 16 vCPUs (AMD EPYC, Intel Xeon).", "optB88-vdW single point on a slab in our DFT code, with a search for lower electronic states, 2 runs (140 to 155 atoms): 122 to 149 s each on 16 vCPUs (Intel Xeon).", "RPBE single point on a slab in our DFT code, with a search for lower electronic states, 2 runs (140 to 155 atoms): 112 to 242 s each on 16 vCPUs (AMD EPYC, Intel Xeon).", "rev-vdW-DF2 force constants of an adsorbate by finite differences in our DFT code, 3 runs (155 atoms): 1,448 to 3,174 s each on 16 vCPUs (AMD EPYC, Intel Xeon)."]}